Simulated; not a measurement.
{"formula": "C2H2N4O2", "space_group": "P2_1/c", "property": "electric field gradients and quadrupole couplings", "method": {"name": "r²SCAN+rVV10", "program": "dft", "known_error": "In our tests on 74 crystals, 83 quadrupole couplings of various elements lay typically 10% from the measured ones, and within 25% four times in five, though small ones can be far off."}, "notes": ["The gradients are for atoms at rest. Vzz is the tensor's principal value of largest size. A coupling is the size of eQVzz/h, for the isotope's tabulated quadrupole moment Q (Stone, IAEA, INDC(NDS)-0833, 2021). A site's number counts its element's sites in the structure's order.", "Our tests had no ²H, and no ¹⁴N in a molecule. Where water or a CH₃, NH₃ or NH₄ group turns, a measured coupling is an average, and can be far smaller.", "The remaining notes are on the crystal's structure and ground state.", "In a crystal of molecules, the gap in r²SCAN+rVV10 was typically 35 to 45% narrower than by G₀W₀ in our tests."], "values": {"sites": {"C1": {"Vzz_1e21_V_per_m2": -2.73, "asymmetry": 0.38}, "C2": {"Vzz_1e21_V_per_m2": 1.51, "asymmetry": 0.03}, "C3": {"Vzz_1e21_V_per_m2": 1.39, "asymmetry": 0.13}, "C4": {"Vzz_1e21_V_per_m2": -2.7, "asymmetry": 0.41}, "H1": {"Vzz_1e21_V_per_m2": 2.43, "asymmetry": 0.18, "isotope": "2H", "quadrupole_coupling_size_MHz": 0.168, "highest_NQR_line_MHz": 0.133}, "H2": {"Vzz_1e21_V_per_m2": 2.83, "asymmetry": 0.07, "isotope": "2H", "quadrupole_coupling_size_MHz": 0.196, "highest_NQR_line_MHz": 0.15}, "H3": {"Vzz_1e21_V_per_m2": 2.8, "asymmetry": 0.07, "isotope": "2H", "quadrupole_coupling_size_MHz": 0.194, "highest_NQR_line_MHz": 0.148}, "H4": {"Vzz_1e21_V_per_m2": 2.45, "asymmetry": 0.17, "isotope": "2H", "quadrupole_coupling_size_MHz": 0.17, "highest_NQR_line_MHz": 0.134}, "O1": {"Vzz_1e21_V_per_m2": -22.0, "asymmetry": 0.71, "isotope": "17O", "quadrupole_coupling_size_MHz": 13.6, "highest_NQR_line_MHz": 3.77}, "O2": {"Vzz_1e21_V_per_m2": -22.3, "asymmetry": 0.66, "isotope": "17O", "quadrupole_coupling_size_MHz": 13.8, "highest_NQR_line_MHz": 3.87}, "O3": {"Vzz_1e21_V_per_m2": -22.5, "asymmetry": 0.62, "isotope": "17O", "quadrupole_coupling_size_MHz": 13.9, "highest_NQR_line_MHz": 3.92}, "O4": {"Vzz_1e21_V_per_m2": -22.1, "asymmetry": 0.66, "isotope": "17O", "quadrupole_coupling_size_MHz": 13.7, "highest_NQR_line_MHz": 3.83}, "N1": {"Vzz_1e21_V_per_m2": -7.25, "asymmetry": 0.14, "Vzz_axis": "at 49° to its shortest bond (to C)", "isotope": "14N", "quadrupole_coupling_size_MHz": 3.59, "highest_NQR_line_MHz": 2.81}, "N2": {"Vzz_1e21_V_per_m2": 5.37, "asymmetry": 0.47, "Vzz_axis": "at 75° to the line to its nearest atom, an H", "isotope": "14N", "quadrupole_coupling_size_MHz": 2.66, "highest_NQR_line_MHz": 2.3}, "N3": {"Vzz_1e21_V_per_m2": -9.14, "asymmetry": 0.52, "Vzz_axis": "at 35° to its shortest bond (to C)", "isotope": "14N", "quadrupole_coupling_size_MHz": 4.52, "highest_NQR_line_MHz": 3.98}, "N4": {"Vzz_1e21_V_per_m2": -1.9, "asymmetry": 0.32, "Vzz_axis": "at 60° to its shortest bond (to O)", "isotope": "14N", "quadrupole_coupling_size_MHz": 0.939, "highest_NQR_line_MHz": 0.778}, "N5": {"Vzz_1e21_V_per_m2": -1.82, "asymmetry": 0.22, "Vzz_axis": "at 62° to its shortest bond (to O)", "isotope": "14N", "quadrupole_coupling_size_MHz": 0.902, "highest_NQR_line_MHz": 0.727}, "N6": {"Vzz_1e21_V_per_m2": -9.05, "asymmetry": 0.55, "Vzz_axis": "at 35° to its shortest bond (to C)", "isotope": "14N", "quadrupole_coupling_size_MHz": 4.47, "highest_NQR_line_MHz": 3.97}, "N7": {"Vzz_1e21_V_per_m2": -7.18, "asymmetry": 0.18, "Vzz_axis": "at 49° to its shortest bond (to C)", "isotope": "14N", "quadrupole_coupling_size_MHz": 3.55, "highest_NQR_line_MHz": 2.82}, "N8": {"Vzz_1e21_V_per_m2": 5.48, "asymmetry": 0.49, "Vzz_axis": "at 76° to the line to its nearest atom, an H", "isotope": "14N", "quadrupole_coupling_size_MHz": 2.71, "highest_NQR_line_MHz": 2.36}}}, "structure": {"cell": {"a": 8.41, "b": 10.054, "c": 9.947, "beta": 107.81}, "sites": [["C", "4e", 0.0373, 0.1906, 0.2207], ["C", "4e", 0.1017, 0.6272, 0.1522], ["C", "4e", 0.4153, 0.6315, 0.553], ["C", "4e", 0.4276, 0.2098, 0.4472], ["H", "4e", -0.0013, 0.6026, 0.736], ["H", "4e", 0.112, 0.1964, 0.1501], ["H", "4e", 0.3442, 0.1258, 0.4204], ["H", "4e", 0.479, 0.2235, 0.6738], ["O", "4e", 0.182, 0.0793, 0.607], ["O", "4e", 0.2296, 0.0408, 0.0155], ["O", "4e", 0.2533, 0.5884, 0.0005], ["O", "4e", 0.3623, 0.5165, 0.7312], ["N", "4e", 0.0152, 0.5797, 0.2349], ["N", "4e", 0.0164, 0.7034, 0.7225], ["N", "4e", 0.1063, 0.7423, 0.6397], ["N", "4e", 0.1857, 0.5404, 0.0818], ["N", "4e", 0.3288, 0.5286, 0.6031], ["N", "4e", 0.4007, 0.6442, 0.4178], ["N", "4e", 0.4813, 0.2171, 0.8588], ["N", "4e", 0.5032, 0.7466, 0.4205]], "relaxed_in": "r²SCAN+rVV10", "starting_structure": "a measured one from the Crystallography Open Database"}, "ground_state": {"method": "r²SCAN+rVV10", "program": "dft", "energy_above_hull_meV_per_atom": 525, "magnetic_order": "none"}, "notes_on_the_results": {"notes": ["By Löwdin's projections, N1's p orbital along the axis of Vzz holds 1.54 electrons, and the two across it 1.18 each on average; N3's p orbital along the axis of Vzz holds 1.54 electrons, and the two across it 1.10 each on average; N6's p orbital along the axis of Vzz holds 1.55 electrons, and the two across it 1.10 each on average. These counts move charge from anions to cations, so they compare only between sites with like neighbours, and to about 0.03 electron. In our tests such counts followed large changes of a gradient, but not always those of about 10%.", "The remaining notes are on the crystal's structure and ground state.", "Its volume ends 5% smaller than in the measured structure from which it began. The calculation leaves out thermal and zero-point expansion."]}, "run_times": {"this_property": ["r²SCAN+rVV10 single point with electric field gradients (80 atoms, 60 k-points): 36 s on 16 vCPUs (Intel Xeon).", "r²SCAN+rVV10 single point (80 atoms, 60 k-points): 2.0 min on 16 vCPUs (Intel Xeon).", "Together these used 42 vCPU-minutes."]}}